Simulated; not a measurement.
{"formula": "Y(OH)2F", "space_group": "P2_1/m", "property": "orbital make-up of the electronic states", "method": {"name": "r²SCAN, with Löwdin's projections of the states", "program": "our DFT code", "known_error": "In our tests on 61 crystals, our DFT code and VASP agreed within 0.05 eV on a centre and 1 point on a share nine times in ten, but another choice of orbitals often changes a share by 10 to 60% of itself, and typically moves a centre by 0.1 eV, or by 0.3 for an early metal's d and 0.7 for a metal's p."}, "notes": ["Our DFT code projects the states on free atoms' orbitals, made orthogonal by Löwdin's method, and our own script averages over energy, so counts and shares are approximate.", "A shell's centre is the mean energy of the middle 80% of its filled states, over all its element's atoms, and its marks are the means around their 10% and 90% points. Its count includes its share of the bonds, so a formally empty shell has one too.", "What a shell has below the lowest energy that is counted, as in the 2s bands of N, O and F, is left out, so its count can be short.", "Energies are from the valence-band top, and states are counted down to −12 eV. A shell may have gaps between its marks, so its centre is a mean and needn't be a level. Weight in a distant band can pull a mark far out, and the centre too.", "The shares of the highest filled and the lowest empty state are means over any states that are degenerate with them. Those within 0.3 eV can differ, since a flatter band nearby can outweigh that state.", "The d shell of Y is wide enough to take in part of the neighbours' states, so its weight in the filled states can be too high.", "The remaining notes are on the crystal's structure and ground state.", "The gap in r²SCAN is typically 20 to 30% too narrow, by our tests."], "caution": "Some of these results are doubtful; see the notes after them.", "values": {"filled_shells": {"Y 4d": {"electrons_per_atom": 1.1, "centre_eV": -2.83, "lower_mark_eV": -5.4, "upper_mark_eV": -0.9}, "O 2p": {"electrons_per_atom": 5.0, "centre_eV": -2.19, "lower_mark_eV": -5.3, "upper_mark_eV": -0.5}, "H 1s": {"electrons_per_atom": 0.3, "centre_eV": -5.03, "lower_mark_eV": -5.7, "upper_mark_eV": -3.4}, "F 2p": {"electrons_per_atom": 5.6, "centre_eV": -3.02, "lower_mark_eV": -3.9, "upper_mark_eV": -1.6}}, "shares_within_0.3_eV_of_the_valence_band_top_percent": {"O 2p": 91, "F 2p": 5, "Y 4d": 2, "the rest": 2}, "shares_within_0.3_eV_of_the_conduction_band_bottom_percent": {"H 1s": 38, "O 2p": 11, "F 2p": 1, "Y 4d": 1, "the rest": 49}, "shares_of_the_highest_filled_state_percent": {"O 2p": 90, "F 2p": 6, "Y 4d": 2, "the rest": 1}, "shares_of_the_lowest_empty_state_percent": {"H 1s": 37, "O 2p": 9, "the rest": 53}}, "structure": {"cell": {"a": 6.06, "b": 3.553, "c": 6.083, "beta": 118.7}, "sites": [["Y", "2e", 0.1734, 0.25, 0.3321], ["O", "2e", 0.1064, 0.25, 0.9115], ["O", "2e", 0.5798, 0.25, 0.6887], ["H", "2e", 0.2445, 0.25, 0.8757], ["H", "2e", 0.6082, 0.25, 0.8582], ["F", "2e", 0.8215, 0.25, 0.4024]], "relaxed_in": "r²SCAN", "starting_structure": "a calculated one, made by putting other elements into a structure from the Materials Project or the Crystallography Open Database and relaxing it with the learned potential PET-OMat"}, "ground_state": {"method": "r²SCAN", "program": "our DFT code", "energy_above_hull_meV_per_atom": 0, "magnetic_order": "none"}, "notes_on_the_results": {"notes": ["The rest of the states lies in shells that aren't named, such as most elements' outer s, or in no orbital, as between the atoms. At the conduction-band bottom it is so large that the named shells are a poor description. Most metals' empty p shells aren't projected on, so their neighbours' counts and shares take in part of that weight."]}, "run_times": {"this_property": ["Our DFT code, r²SCAN single point with density of states (12 atoms, 175 k-points, 1,936-point k-mesh for the density of states): 15 s on 16 vCPUs (AMD EPYC)."]}}